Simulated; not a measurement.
{"formula": "BaLaZn2", "space_group": "P4/mmm", "property": "relaxed structure and formation energy", "method": {"name": "r²SCAN", "program": "dft", "known_error": "On alloys and other crystals with few anions or none in our tests, it missed measured formation enthalpies by 0.05 eV per atom and volumes by 1.5% on average. Its competing phases and elements may have used any of our builds. Put on one zero, their energies agreed within 0.13 meV per atom in nine of ten, but about one magnetic run in fifty ended in another state."}, "notes": ["A learned potential took the relaxation's first steps, and DFT finished it. No distortion of lower symmetry was looked for, except any that an order of spins or orbitals brings, so the crystal may be unstable against one.", "The hull is built from a list of measured and predicted phases of these elements, in the same method. Most of those were relaxed by a learned potential and then loosely by DFT, which in a few left the potential's cell as it was.", "The states at the Fermi level are averaged over about 0.1 eV.", "The formation energy is relative to bcc Ba, double hcp La and hcp Zn."], "caution": "Some of these results are doubtful; see the notes after them.", "structure": {"cell": {"a": 3.914, "c": 7.803}, "sites": [["Ba", "1a", 0, 0, 0], ["La", "1b", 0, 0, 0.5], ["Zn", "2h", 0.5, 0.5, 0.2936]], "relaxed_in": "r²SCAN", "before_relaxation": {"source": "a calculated one from the Alexandria database", "space_group": "P4/mmm", "cell": {"a": 3.93, "c": 7.848}, "sites": [["Ba", "1a", 0, 0, 0], ["La", "1b", 0, 0, 0.5], ["Zn", "2h", 0.5, 0.5, 0.2914]]}}, "values": {"formation_energy_eV_per_atom": -0.25, "energy_above_hull_meV_per_atom": 50, "cohesive_energy_eV_per_atom": 2.48, "band_gap_eV": 0.0, "states_at_fermi_level_per_eV_per_atom": 0.61, "unenhanced_sommerfeld_coefficient_mJ_per_K2_per_mol_of_atoms": 1.45, "density_g_per_cm3": 5.65, "volume_Å3_per_atom": 29.89, "magnetic_order": "ferromagnetic", "kind_of_order_is_decided_in_this_method": false, "net_moment_μB_per_formula_unit": 0.27, "dimensions_of_bonding": 3, "is_polar": false, "nearest_neighbours_Å": {"La–Zn": 3.2, "Ba–Zn": 3.59}, "neighbours": {"Ba": "8 Zn at 3.59 Å, 2 La at 3.90 Å and 4 Ba at 3.91 Å", "La": "8 Zn at 3.20 Å, 2 Ba at 3.90 Å and 4 La at 3.91 Å", "Zn": "4 La at 3.20 Å, 1 Zn at 3.22 Å and 4 Ba at 3.59 Å"}, "lowest_mixture_of_other_formulas": [{"formula": "LaZn2", "space_group": "Imma", "share_of_atoms": 0.75, "formation_energy_eV_per_atom": -0.4, "structure_is_from": "the Materials Project"}, {"formula": "Ba", "share_of_atoms": 0.25}], "energy_above_that_mixture_meV_per_atom": 50}, "notes_on_the_results": {"notes": ["Another structure of this formula, one built by analogy with a form of CaLaZn₂, in space group Fm-3m, lies 79 meV per atom above the crystal.", "The magnetic order is undecided, since a rougher run with opposed spins, which are slight within the atomic spheres, ended near or below parallel spins and wasn't followed up. DFT often gives a metal weak moments that the real one lacks, so this one's may not be real."]}, "run_times": {"relaxation_and_ground_state": ["The learned potential PET-MAD, first guess at the structure, which DFT may not use (4 atoms): 13 s on 4 vCPUs (AMD EPYC).", "r²SCAN single point, 11 runs: from 5 s (4 atoms, 64 k-points, spin-polarised) to 21 s (8 atoms, 250 k-points, spin-polarised, light settings) on 4 vCPUs (AMD EPYC), summing to 2.0 min.", "r²SCAN relaxation (4 atoms, 300 k-points, spin-polarised, 4 steps): 19 s on 4 vCPUs (AMD EPYC).", "r²SCAN relaxation, 2 runs (4 atoms, 1,728 k-points): 11 s (4 steps) and 22 s (spin-polarised, 5 steps) on 16 vCPUs (AMD EPYC).", "r²SCAN single point with band energies (4 atoms, 1,728 k-points, bands at 186 k-points, spin-polarised): 14 s on 16 vCPUs (AMD EPYC).", "Together these used 23 vCPU-minutes."]}}